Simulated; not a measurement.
{"series": "Reduction of Co(III) with n × ammonia, at a net charge of +3, to Co(II), with no proton", "what_changes": "the number of ligands, n", "about": "These values are gathered from the members' own records, and the series may have further members that aren't given here. A pair of members is compared in the methods that have both. The methods disagree on it if two put it in opposite orders, each by more than any stated margin, and it's otherwise too close to tell if one is within that margin. Signs are counted likewise. A percentage is null where the mean size is within the margin. Agreement between methods doesn't show that they're right.", "quantities": [{"quantity": "standard potential against the hydrogen electrode, in V, with 12 outer waters", "methods_and_checks": ["Single points in def2-TZVPD and SMD water, with any CCSD(T) in a local approximation (DLPNO) and near its basis limit, on B3LYP-D4's structures and vibrations of the lowest forms that a learned potential proposed, at 25 °C. Any CCSD(T) has ωB97M-V's outer waters. All methods share their arrangements, which scatter by about 6 kJ/mol a solute, so small differences between members may be chance. Against 76 potentials that were measured, or follow from measured constants, ωB97M-V's values with 12 outer waters were 0.20 V off on average (34% of their mean size), with a mean error of +0.12. The other methods' average misses were: PBE0-D3(BJ) 0.19, r²SCAN-D4 0.31, CCSD(T) 0.08 (on 12). Between like-charged cases that differ only in the ion or the ligand, the 104 changes were off by 35% of their measured mean size, and 96% of the 83 of 0.2 V or more had the right sign. Within one oxidation state, the 46 changes were off by 14% of their measured mean size, and 100% of the 35 of 0.2 V or more had the right sign. The check of ωB97M-V, whose marks were 0.3 V, 50% and 85%, was passed."], "members": [{"member": "n = 1", "note": "[Co(NH₃)(H₂O)₅]³⁺ + e⁻ ⇌ [Co(NH₃)(H₂O)₅]²⁺.", "ωB97M-V": 1.64, "PBE0-D3(BJ)": 1.85, "r²SCAN-D4": 0.94}, {"member": "n = 2", "note": "[Co(NH₃)₂(H₂O)₄]³⁺ + e⁻ ⇌ [Co(NH₃)₂(H₂O)₄]²⁺.", "ωB97M-V": 1.34, "PBE0-D3(BJ)": 1.56, "r²SCAN-D4": 0.65}, {"member": "n = 3", "note": "[Co(NH₃)₃(H₂O)₃]³⁺ + e⁻ ⇌ [Co(NH₃)₃(H₂O)₃]²⁺. Its record lists a doubt.", "ωB97M-V": 1.08, "PBE0-D3(BJ)": 1.25, "r²SCAN-D4": 0.4}, {"member": "n = 4", "note": "[Co(NH₃)₄(H₂O)₂]³⁺ + e⁻ ⇌ [Co(NH₃)₄(H₂O)₂]²⁺.", "ωB97M-V": 0.8, "PBE0-D3(BJ)": 0.97, "r²SCAN-D4": 0.1}, {"member": "n = 5", "note": "[Co(NH₃)₅(H₂O)]³⁺ + e⁻ ⇌ [Co(NH₃)₅(H₂O)]²⁺.", "ωB97M-V": 0.5, "PBE0-D3(BJ)": 0.72, "r²SCAN-D4": -0.13}, {"member": "n = 6", "note": "[Co(NH₃)₆]³⁺ + e⁻ ⇌ [Co(NH₃)₆]²⁺. Its record lists a doubt.", "ωB97M-V": 0.2, "PBE0-D3(BJ)": 0.34, "r²SCAN-D4": -0.47}], "agreement": {"margin": 0.05, "all methods": {"on_each_member's_sign": {"agree": 4, "disagree": 2}, "on_each_pair's_order": {"agree": 15, "disagree": 0}}, "PBE0-D3(BJ) against ωB97M-V": {"on_each_member's_sign": {"agree": 6, "disagree": 0}, "on_each_pair's_order": {"agree": 15, "disagree": 0}, "mean_difference": 0.188, "mean_absolute_difference_as_percent_of_the_mean_size": 20.3, "mean_absolute_difference_in_changes_between_members_as_percent_of_their_mean_size": 5.9}, "r²SCAN-D4 against ωB97M-V": {"on_each_member's_sign": {"agree": 4, "disagree": 2}, "on_each_pair's_order": {"agree": 15, "disagree": 0}, "mean_difference": -0.678, "mean_absolute_difference_as_percent_of_the_mean_size": 73.2, "mean_absolute_difference_in_changes_between_members_as_percent_of_their_mean_size": 4.5}}}, {"quantity": "standard potential against the hydrogen electrode, in V, with no outer waters", "methods_and_checks": ["Single points in def2-TZVPD and SMD water, with any CCSD(T) in a local approximation (DLPNO) and near its basis limit, on B3LYP-D4's structures and vibrations of the lowest forms that a learned potential proposed, at 25 °C. Each species' form was chosen by ωB97M-V, allowing for outer waters, and so needn't be its lowest without them, or in another method. Against 76 potentials that were measured, or follow from measured constants, ωB97M-V's values with no outer waters were 0.47 V off on average (83% of their mean size), with a mean error of +0.43. The other methods' average misses were: PBE0-D3(BJ) 0.36, r²SCAN-D4 0.27, LC-ωPBE-D3(BJ) 0.44, CCSD(T) 0.29 (on 12). Between like-charged cases that differ only in the ion or the ligand, the 104 changes were off by 29% of their measured mean size, and 99% of the 83 of 0.2 V or more had the right sign. Within one oxidation state, the 46 changes were off by 18% of their measured mean size, and 100% of the 35 of 0.2 V or more had the right sign. The check of ωB97M-V, whose marks were 0.3 V, 50% and 85%, was missed."], "members": [{"member": "n = 1", "note": "[Co(NH₃)(H₂O)₅]³⁺ + e⁻ ⇌ [Co(NH₃)(H₂O)₅]²⁺.", "ωB97M-V": 2.48, "PBE0-D3(BJ)": 2.5, "r²SCAN-D4": 1.66, "LC-ωPBE-D3(BJ)": 2.3}, {"member": "n = 2", "note": "[Co(NH₃)₂(H₂O)₄]³⁺ + e⁻ ⇌ [Co(NH₃)₂(H₂O)₄]²⁺.", "ωB97M-V": 2.06, "PBE0-D3(BJ)": 2.05, "r²SCAN-D4": 1.23, "LC-ωPBE-D3(BJ)": 1.83}, {"member": "n = 3", "note": "[Co(NH₃)₃(H₂O)₃]³⁺ + e⁻ ⇌ [Co(NH₃)₃(H₂O)₃]²⁺. Its record lists a doubt.", "ωB97M-V": 1.58, "PBE0-D3(BJ)": 1.56, "r²SCAN-D4": 0.74, "LC-ωPBE-D3(BJ)": 1.31}, {"member": "n = 4", "note": "[Co(NH₃)₄(H₂O)₂]³⁺ + e⁻ ⇌ [Co(NH₃)₄(H₂O)₂]²⁺.", "ωB97M-V": 1.31, "PBE0-D3(BJ)": 1.27, "r²SCAN-D4": 0.45, "LC-ωPBE-D3(BJ)": 1.01}, {"member": "n = 5", "note": "[Co(NH₃)₅(H₂O)]³⁺ + e⁻ ⇌ [Co(NH₃)₅(H₂O)]²⁺.", "ωB97M-V": 0.97, "PBE0-D3(BJ)": 0.9, "r²SCAN-D4": 0.1, "LC-ωPBE-D3(BJ)": 0.63}, {"member": "n = 6", "note": "[Co(NH₃)₆]³⁺ + e⁻ ⇌ [Co(NH₃)₆]²⁺. Its record lists a doubt.", "ωB97M-V": 0.59, "PBE0-D3(BJ)": 0.5, "r²SCAN-D4": -0.29, "LC-ωPBE-D3(BJ)": 0.22}], "agreement": {"margin": 0.05, "all methods": {"on_each_member's_sign": {"agree": 5, "disagree": 1}, "on_each_pair's_order": {"agree": 15, "disagree": 0}}, "PBE0-D3(BJ) against ωB97M-V": {"on_each_member's_sign": {"agree": 6, "disagree": 0}, "on_each_pair's_order": {"agree": 15, "disagree": 0}, "mean_difference": -0.035, "mean_absolute_difference_as_percent_of_the_mean_size": 2.8, "mean_absolute_difference_in_changes_between_members_as_percent_of_their_mean_size": 5.8}, "r²SCAN-D4 against ωB97M-V": {"on_each_member's_sign": {"agree": 5, "disagree": 1}, "on_each_pair's_order": {"agree": 15, "disagree": 0}, "mean_difference": -0.85, "mean_absolute_difference_as_percent_of_the_mean_size": 56.7, "mean_absolute_difference_in_changes_between_members_as_percent_of_their_mean_size": 3.4}, "LC-ωPBE-D3(BJ) against ωB97M-V": {"on_each_member's_sign": {"agree": 6, "disagree": 0}, "on_each_pair's_order": {"agree": 15, "disagree": 0}, "mean_difference": -0.282, "mean_absolute_difference_as_percent_of_the_mean_size": 18.8, "mean_absolute_difference_in_changes_between_members_as_percent_of_their_mean_size": 10.1}}}]}